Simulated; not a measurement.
{"formula": "MnFe5", "space_group": "Amm2", "property": "surface energy and work function", "of": {"face": "(1 0 0)", "terminations": ["MnFe2, with 3 Fe at 2.15 Å beneath it as cut", "3 Fe, with MnFe2 at 2.15 Å beneath it as cut"]}, "method": {"name": "r²SCAN on a slab", "program": "dft", "known_error": "In our r²SCAN tests on four faces of Fe and Ni, work functions were 0.25 to 1.0 eV too low, and Fe's mean surface energy matched measurement; other magnets' are untested."}, "notes": ["Those differ slightly, which adds to the error of any difference between the runs, and can by itself fail a check.", "The slab was started in the crystal's magnetic order, and no other was tried at the face.", "The surface stress is rough: in our test on one face of a metal, it went from 0.8 to 1.9 N/m with the mesh and the thickness.", "The moments are sizes, for each element's outermost atoms, however deep those lie. Each is within a sphere whose radius is about 0.4 of its atom's shortest bond, so a change in that bond at the face changes the value by that alone.", "The cut breaks 34.1 Fe–Fe (2.51 to 2.70 Å) and 17.0 Mn–Fe (2.55 to 2.70 Å) bonds per nm², for the two new faces together.", "The slab's two sides differ, so its energy and stress are their means, and any pair of numbers is in the order of the terminations.", "The slab is bare and stoichiometric. A learned potential (PET-OMat) chose its cut and starting positions, from which r²SCAN relaxed it, with its middle held. A reconstruction may have been missed, and no other thickness was tried.", "The remaining notes are on the crystal's structure and ground state.", "r²SCAN puts the magnetic metals Cr, Fe and Co too low in energy beside many of their compounds, so one that has been made can seem unstable, most of all where that element is among its competing phases.", "r²SCAN can give a metal moments that are too large, or that the real one lacks, and can choose the wrong order."], "caution": "Some of these results are doubtful; see the notes after them.", "structure": {"cell": {"a": 4.294, "b": 2.462, "c": 14.309}, "sites": [["Mn", "2a", 0, 0, 0], ["Fe", "2a", 0, 0, 0.3348], ["Fe", "2a", 0, 0, 0.6704], ["Fe", "2b", 0.5, 0, 0.0959], ["Fe", "2b", 0.5, 0, 0.4254], ["Fe", "2b", 0.5, 0, 0.7607]], "relaxed_in": "r²SCAN", "starting_structure": "a calculated one from the Alexandria database", "slab": {"atoms": 18, "thickness_A": 12.9, "surface_cell": {"a": 2.46, "b": 7.26, "gamma": 99.8}}}, "values": {"mean_surface_energy_J_per_m2": 2.09, "work_function_eV": [4.69, 4.89], "mean_tensile_surface_stress_averaged_over_directions_N_per_m": 0.7, "outer_atoms_move_out_from_slab_middle_A": [{"Mn": 0.09, "Fe": -0.16}, {"Fe": -0.09}], "moment_within_spheres_of_topmost_atoms_μB": [{"Mn": 3.75, "Fe": 2.93}, {"Mn": 3.46, "Fe": 3.0}], "their_moment_within_spheres_in_the_crystal_μB": [{"Mn": 3.54, "Fe": 2.93}, {"Mn": 3.54, "Fe": 2.93}]}, "ground_state": {"method": "r²SCAN", "program": "dft", "energy_above_hull_meV_per_atom": 150, "magnetic_order": "ferromagnetic"}, "notes_on_the_results": {"notes": ["Relaxing forms new Fe–Fe bonds of 2.70 Å in place of severed ones.", "It moves Mn atoms by up to 1.2 Å, so the values are of a face that has rearranged, and may no longer end as it was cut."]}, "run_times": {"this_property": ["The learned potential PET-OMat, first guess at the structure, which DFT may not use (6 atoms): 9 s on 4 vCPUs (Intel Xeon).", "The learned potential PET-OMat, screening and relaxations of candidate slabs, 3 runs (at most 96 atoms): from 28 s (1 face) to 3.6 min (13 faces) on 16 vCPUs (AMD EPYC), summing to 4.8 min.", "r²SCAN relaxation in a fixed cell (18 atoms, 75 k-points, spin-polarised, cell with vacuum, 19 steps): 2.1 h on 4 vCPUs (AMD EPYC).", "r²SCAN single point (18 atoms, 176 k-points, spin-polarised, cell with vacuum): 2.1 min on 16 vCPUs (AMD EPYC).", "r²SCAN single point, 4 runs (spin-polarised): from 2.6 min (6 atoms, 2,860 k-points) to 5.5 min (12 atoms, 286 k-points, cell with vacuum) on 4 vCPUs, summing to 15 min.", "r²SCAN relaxation in a fixed cell (12 atoms, 135 k-points, spin-polarised, cell with vacuum, 5 steps): 2.4 min on 4 vCPUs (Intel Xeon Platinum 8488C).", "r²SCAN relaxation in a fixed cell, 3 runs (spin-polarised, cell with vacuum): from 44 s (12 atoms, 135 k-points, 6 steps) to 6.5 min (24 atoms, 75 k-points, 9 steps) on 16 vCPUs (AMD EPYC), summing to 9.6 min.", "r²SCAN single point, 3 runs (spin-polarised, cell with vacuum): from 49 s (12 atoms, 286 k-points) to 3.3 min (24 atoms, 154 k-points) on 16 vCPUs (AMD EPYC), summing to 7.1 min.", "Together these used 16 vCPU-hours.", "These runs were for 5 cuts of its faces together."]}}